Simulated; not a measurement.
{"formula": "La5Au2Ge2", "space_group": "Cmce", "property": "Mössbauer parameters", "of": {"nucleus": "197Au"}, "method": {"name": "r²SCAN", "program": "dft", "known_error": "Those of linear gold(I) were 11 to 38% too small, and those of square-planar gold(III) up to 1.9 mm/s off, most of all where the measured one is near zero."}, "notes": ["Spin–orbit coupling is left out, which can move the gradients at and beside Au. In our tests it moved some heavy elements' by next to nothing, and Bi's in Bi₂Se₃ by over half.", "The line was fitted to shifts from −1.47 to +2.45 mm/s, so one outside that range may be further off."], "values": {"sites": {"Au": {"isomer_shift_mm_per_s": null, "quadrupole_splitting_mm_per_s": -0.47, "Vzz_1e21_V_per_m2": -4.41, "asymmetry": 0.09, "Vzz_axis": "at 23° to its shortest bond (to La)"}}}, "structure": {"cell": {"a": 15.745, "b": 8.149, "c": 8.132}, "sites": [["La", "4a", 0, 0, 0], ["La", "16g", 0.1363, 0.1724, 0.3361], ["Au", "8d", 0.2026, 0, 0], ["Ge", "8f", 0, 0.1289, 0.6295]], "relaxed_in": "r²SCAN", "starting_structure": "a calculated one from the Alexandria database"}, "ground_state": {"method": "r²SCAN", "program": "dft", "energy_above_hull_meV_per_atom": 66, "magnetic_order": "none"}, "notes_on_the_results": {"notes": ["The parameters are for atoms at rest. Velocities are for the γ ray of 77.3 keV. The splitting has the sign of eQVzz, for the ground level's tabulated quadrupole moment Q of +547 mb (Stone, IAEA, INDC(NDS)-0833, 2021).", "At Au the isomer shift comes out as +7.75 mm/s.", "By Löwdin's projections in the DFT code, Au's d orbitals hold 9.58 electrons, and dxy + dx²−y² − (dxz + dyz)/2 − dz² is −0.02, with z along the axis of Vzz. These counts move charge from anions to cations, so they compare only between sites with like neighbours, and to about 0.03 electron. A positive imbalance makes Vzz more positive, but uneven p orbitals, which aren't counted, often outweigh it.", "The isomer shift is against a source in Pt, from the density at the nucleus by a straight line that is fitted to the measured shifts of 12 sites. It misses those by nearly a fifth of their range, so the shift isn't given as a value."]}, "run_times": {"this_property": ["r²SCAN single point with electric field gradients (18 atoms, 360 k-points): 3.2 min on 4 vCPUs (Intel Xeon).", "r²SCAN single point with electric field gradients on a coarser k-mesh as a check (18 atoms, 200 k-points): 64 s on 4 vCPUs (Intel Xeon).", "r²SCAN single point (18 atoms, 200 k-points): 30 s on 16 vCPUs (Intel Xeon).", "Together these used 25 vCPU-minutes."]}}